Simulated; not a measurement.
{"formula": "ThC", "space_group": "Fm-3m", "property": "electron–phonon coupling and superconductivity", "method": {"name": "Harmonic phonons and their coupling to the electrons by linear response in PBEsol, with spin–orbit coupling, and then the isotropic Eliashberg equations, with an assumed μ* of 0.13, the conventional value (arXiv:cond-mat/9604124), which we take at the phonons' root mean square energy", "program": "dft", "known_error": "In our tests on 11 heavy superconductors it gave 0.4 to 3.4 times the measured transition temperatures, and typically 0.8 times."}, "notes": ["The mesh of phonons stands for a supercell 15 Å wide. The electrons' smearing of 0.4 eV, with which the phonons were calculated, can hide a weak charge-density wave. For the sums over the Fermi surface, the phonons and their coupling were interpolated onto a much denser mesh.", "Our own script gets the gap at 0 K, which is Δ and not 2Δ, from the isotropic transition by Mitrović's fit, the coherence length from that gap, and the penetration depth from λ and the plasma energy, as means over directions for a crystal without defects.", "It's in PBEsol since we don't run r²SCAN's linear response with spin–orbit coupling."], "caution": "Some of these results are doubtful; see the notes after them.", "values": {"electron_phonon_coupling_lambda": 0.9, "lambda_by_the_element_that_moves": {"Th": 0.21, "C": 0.69}, "three_lowest_branches_share_of_lambda_percent": 23, "most_strongly_coupled_share_of_the_zone_that_gives_half_of_lambda_percent": 28, "superconducting_temperature_K": 14, "superconducting_temperature_at_other_mu_star_K": {"0.10": 18, "0.16": 11}, "superconducting_temperature_anisotropic_K": 16, "superconducting_temperature_by_mcmillans_formula_K": 15, "superconducting_temperature_by_allen_and_dynes_formula_K": 16, "superconducting_gap_meV": 2.3, "gap_spread_percent": 59, "london_penetration_depth_nm": 71, "coherence_length_nm": 17, "sommerfeld_coefficient_with_phonon_enhancement_mJ_per_K2_per_mol_of_formula_units": 6.9, "states_of_both_spins_at_fermi_level_per_eV_per_atom": 0.77, "plasma_energy_eV": 3.8, "root_mean_square_fermi_speed_1e6_m_per_s": 0.37, "coupling_weighted_logarithmic_mean_phonon_energy_meV": 27, "coupling_weighted_root_mean_square_phonon_energy_meV": 32, "lambda_times_mean_square_phonon_energy_meV2": 910, "phonon_energy_below_which_half_of_lambda_lies_meV": 33, "highest_phonon_energy_meV": 59}, "measured": ["Measured: Sommerfeld coefficient 1.46 mJ/(K²·mol of atoms)."], "structure": {"cell": {"a": 5.364}, "sites": [["Th", "4a", 0, 0, 0], ["C", "4b", 0.5, 0.5, 0.5]], "relaxed_in": "r²SCAN", "starting_structure": "a calculated one from the Materials Project"}, "ground_state": {"method": "r²SCAN", "program": "dft", "energy_above_hull_meV_per_atom": 0, "magnetic_order": "none"}, "notes_on_the_results": {"notes": ["The values aren't for the structure given, but for the one to which it relaxes again in PBEsol without spin–orbit coupling, where its volume is 3.9% smaller.", "The density of states is averaged over much less than 0.1 eV, and a mean over that range differs from it.", "The anisotropic transition temperature is from equations that let the gap vary over the Fermi surface, and follow the density of states away from the Fermi level. At a quarter of that temperature, the middle 90% of the states at the Fermi level have gaps of 1.90 to 3.41 meV, a spread of 59% of their mean.", "With an eighth of the points on the mesh for the Fermi surface, λ comes out within 1%, and the transition within 0.1 K. The full mesh's density of states is within 3% of the converged one. The phonons' own mesh wasn't refined.", "The Fermi level lies on a narrow peak, where the density of states is 35% above its mean over about 0.2 eV either way. The smeared phonons don't feel that peak, and scattering would wash it out, so λ may be too high.", "The remaining notes are on the crystal's structure and ground state.", "Spin–orbit coupling takes the ground state's density of states at the Fermi level from 0.40 to 0.53 per eV per atom."]}, "run_times": {"this_property": ["PBEsol single point (2 atoms, 6×6×6 k-mesh): 2 s on 4 vCPUs (AMD EPYC 9R45).", "PBEsol relaxation, 2 runs (2 atoms): 4 s (13×13×13 k-mesh, 5 steps) and 7 s (18×18×18 k-mesh, 4 steps) on 4 vCPUs (Intel Xeon 6975P-C).", "PBEsol+SOC DFPT electron–phonon coupling with its ground state, Boltzmann resistivity and Eliashberg equations (2 atoms, 12×12×12 k-mesh, 4×4×4 q-mesh, 32×32×32 fine k- and q-mesh): 1.8 min on 60 vCPUs (AMD EPYC).", "Together these used 1.8 vCPU-hours."]}}